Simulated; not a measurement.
{"series": "Loss of NEt2 from MCl3(NEt2) as a radical, in the gas", "what_changes": "the central atom, M", "about": "These values are gathered from the members' own records, and the series may have further members that aren't given here. A pair of members is compared in the methods that have both. The methods disagree on it if two put it in opposite orders, each by more than any stated margin, and it's otherwise too close to tell if one is within that margin. Signs are counted likewise. A percentage is null where the mean size is within the margin. Agreement between methods doesn't show that they're right.", "quantities": [{"quantity": "the reaction's enthalpy at 298 K, in kJ/mol", "methods_and_checks": [{"for": ["TiCl3(NEt2)", "ZrCl3(NEt2)", "HfCl3(NEt2)", "VCl3(NEt2)"], "about": "Single points, in Gaussian bases, on PBE0-D3(BJ) structures, with shared vibrational and spin–orbit terms. CCSD(T) is in a triple-zeta basis, with MP2's correction to quadruple zeta. A member may never have been made. The check that follows covers only the members that are marked as within it. On 30 measured transition metals' bond enthalpies (nearly all to F, Cl or methyl, and none of them to Zr or Hf), ωB97M-V is off by a mean of 18 kJ/mol (4.8%), and passes the marks that were set beforehand."}, {"for": ["SiCl3(NEt2)", "GeCl3(NEt2)", "SnCl3(NEt2)"], "about": "Single points, in Gaussian bases, on PBE0-D3(BJ) structures, with shared vibrational and spin–orbit terms. CCSD(T) is in a triple-zeta basis, with MP2's correction to quadruple zeta. A member may never have been made. The check that follows covers only the members that are marked as within it. On 36 measured main-group bond enthalpies (nearly all to H, halogens or alkyls, and none of them to Ga or In), ωB97M-V is off by a mean of 10 kJ/mol (3.1%), and passes the marks that were set beforehand."}], "members": [{"member": "TiCl3(NEt2)", "note": "ωB97M-V's reaction energy is 44 kJ/mol below CCSD(T)'s 337 (both electronic), so the main value is unsure.", "ωB97M-V": 279.7, "PBE0-D3(BJ)": 289.1, "r²SCAN-D4": 307.0, "ωB97M(2)": 317.0, "CCSD(T)": 323.6}, {"member": "ZrCl3(NEt2)", "ωB97M-V": 371.6, "PBE0-D3(BJ)": 365.8, "r²SCAN-D4": 357.9, "ωB97M(2)": 382.5, "CCSD(T)": 385.3}, {"member": "HfCl3(NEt2)", "ωB97M-V": 398.1, "PBE0-D3(BJ)": 387.8, "r²SCAN-D4": 379.5, "ωB97M(2)": 410.4, "CCSD(T)": 411.4}, {"member": "VCl3(NEt2)", "note": "ωB97M-V's reaction energy is 52 kJ/mol below CCSD(T)'s 311 (both electronic), so the main value is unsure. The DFT code warned of VCl3 in CCSD(T) (reference not lowest), so that method's value is less sure.", "ωB97M-V": 245.6, "PBE0-D3(BJ)": 256.2, "r²SCAN-D4": 281.8, "ωB97M(2)": 299.5, "CCSD(T)": 297.4}, {"member": "SiCl3(NEt2)", "ωB97M-V": 410.2, "PBE0-D3(BJ)": 383.0, "r²SCAN-D4": 365.9, "ωB97M(2)": 414.8, "CCSD(T)": 411.7}, {"member": "GeCl3(NEt2)", "ωB97M-V": 293.4, "PBE0-D3(BJ)": 280.5, "r²SCAN-D4": 263.4, "ωB97M(2)": 310.5, "CCSD(T)": 313.1}, {"member": "SnCl3(NEt2)", "ωB97M-V": 246.5, "PBE0-D3(BJ)": 231.0, "r²SCAN-D4": 216.3, "ωB97M(2)": 259.5, "CCSD(T)": 259.6}], "agreement": {"margin": 4.0, "all methods": {"on_each_member's_sign": {"agree": 7, "disagree": 0}, "on_each_pair's_order": {"agree": 17, "disagree": 3, "too_close_to_tell": 1}}, "PBE0-D3(BJ) against ωB97M-V": {"on_each_member's_sign": {"agree": 7, "disagree": 0}, "on_each_pair's_order": {"agree": 18, "disagree": 2, "too_close_to_tell": 1}, "mean_difference": -7.39, "mean_absolute_difference_as_percent_of_the_mean_size": 4.1, "mean_absolute_difference_in_changes_between_members_as_percent_of_their_mean_size": 19.2}, "r²SCAN-D4 against ωB97M-V": {"on_each_member's_sign": {"agree": 7, "disagree": 0}, "on_each_pair's_order": {"agree": 17, "disagree": 3, "too_close_to_tell": 1}, "mean_difference": -10.5, "mean_absolute_difference_as_percent_of_the_mean_size": 8.9, "mean_absolute_difference_in_changes_between_members_as_percent_of_their_mean_size": 41.9}, "ωB97M(2) against ωB97M-V": {"on_each_member's_sign": {"agree": 7, "disagree": 0}, "on_each_pair's_order": {"agree": 19, "disagree": 1, "too_close_to_tell": 1}, "mean_difference": 21.3, "mean_absolute_difference_as_percent_of_the_mean_size": 6.6, "mean_absolute_difference_in_changes_between_members_as_percent_of_their_mean_size": 23.1}, "CCSD(T) against ωB97M-V": {"on_each_member's_sign": {"agree": 7, "disagree": 0}, "on_each_pair's_order": {"agree": 18, "disagree": 1, "too_close_to_tell": 2}, "mean_difference": 22.4, "mean_absolute_difference_as_percent_of_the_mean_size": 7.0, "mean_absolute_difference_in_changes_between_members_as_percent_of_their_mean_size": 24.6}}}, {"quantity": "the length of the bond that breaks, in Å", "methods_and_checks": ["Relaxed in PBE0-D3(BJ), in the DFT code. On 33 measured gas-phase bond lengths, PBE0-D3(BJ) is off by a mean of 0.009 Å (0.5%), and passes the marks that were set beforehand."], "members": [{"member": "TiCl3(NEt2)", "PBE0-D3(BJ)": 1.82}, {"member": "ZrCl3(NEt2)", "PBE0-D3(BJ)": 1.967}, {"member": "HfCl3(NEt2)", "PBE0-D3(BJ)": 1.965}, {"member": "VCl3(NEt2)", "PBE0-D3(BJ)": 1.782}, {"member": "SiCl3(NEt2)", "PBE0-D3(BJ)": 1.681}, {"member": "GeCl3(NEt2)", "PBE0-D3(BJ)": 1.794}, {"member": "SnCl3(NEt2)", "PBE0-D3(BJ)": 2.004}]}]}